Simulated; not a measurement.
{"formula": "Ni2P5O16", "space_group": "P2/c", "property": "Bader charges", "method": {"name": "r²SCAN+U (U = 2.4 eV on Ni), with Bader's analysis of the density", "program": "our DFT code", "known_error": "In our tests on over 100 crystals, our DFT code's and VASP's mean charges of an element differed by 0.01 e in the median, and by about 0.3 e at most, in perchlorates, where our DFT code's match a calculation with all the electrons."}, "notes": ["Sites are numbered by element in the order of the structure's list, and are given only where an element's atoms differ by 0.05 e or more.", "A Bader charge is not an oxidation state: in a salt it's usually smaller, and in an alloy it also counts how the atoms share the space.", "Our own script averages the atoms' charges, and gives any maximum of the density on a bond between two like atoms of a non-metal or metalloid to those atoms.", "Electrons between the atoms, as in an electride, count as an atom's unless the density has a maximum there.", "The remaining notes are on the crystal's structure and ground state.", "r²SCAN+U can choose the wrong magnetic order, or give one to a crystal that really has none."], "caution": "The crystal's structure or ground state is in some doubt; see the notes after the results.", "structure": {"cell": {"a": 4.852, "b": 6.63, "c": 18.31, "beta": 90.49}, "sites": [["Ni", "4g", 0.2456, 0.1687, 0.4063], ["P", "2e", 0, 0.2424, 0.25], ["P", "4g", 0.2379, 0.1307, 0.5764], ["P", "4g", 0.2717, 0.4431, 0.1278], ["O", "4g", 0.065, 0.0699, 0.9303], ["O", "4g", 0.0819, 0.3367, 0.0762], ["O", "4g", 0.1511, 0.1186, 0.3055], ["O", "4g", 0.2056, 0.3929, 0.2111], ["O", "4g", 0.2251, 0.3234, 0.6304], ["O", "4g", 0.3597, 0.2057, 0.5054], ["O", "4g", 0.4154, 0.019, 0.1172], ["O", "4g", 0.422, 0.4132, 0.383]], "relaxed_in": "r²SCAN+U (U = 2.4 eV on Ni)", "starting_structure": "a calculated one from the Alexandria database"}, "values": {"mean_charges_e": {"Ni": 1.65, "P": 3.88, "O": -1.42}, "charges_of_unlike_sites_e": {"O1": -1.31, "O2": -1.42, "O3": -1.4, "O4": -1.6, "O5": -1.57, "O6": -1.34, "O7": -1.37, "O8": -1.35}, "mean_basin_volumes_Å3": {"Ni": 7.1, "P": 2.8, "O": 15.2}}, "ground_state": {"method": "r²SCAN+U", "program": "our DFT code", "energy_above_hull_meV_per_atom": 112, "magnetic_order": "ferromagnetic", "kind_of_order_is_decided_in_this_method": false}, "notes_on_the_results": {"notes": ["The basins leave out 8% of the cell, where the density is under 0.001 electrons per bohr³.", "The remaining notes are on the crystal's structure and ground state.", "The magnetic order is undecided, since the lowest states are too close to rank with confidence.", "The ground state's Fermi level lies about 1.0 eV below a gap of about 1.4 eV, with 6 holes between them for every 46 atoms.", "The crystal comes out as a metal with its U, which suits insulators: a U favours moments, and an order of charges or orbitals that would open a gap can be missed."]}, "run_times": {"this_property": ["Our DFT code, r²SCAN+U single point with Bader charges (46 atoms, 192 k-points, spin-polarised): 4.3 min on 16 vCPUs (AMD EPYC)."]}}